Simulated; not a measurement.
{"material": "amorphous SiO₂/largely crystalline HfO₂ with an oxide layer of 75% Ce and 25% Sc", "family": "dipole layers between amorphous silica and largely crystalline hafnia", "design": {"dopant": "Ce", "codopant": "Sc", "share": 25}, "added_cations_1e14_per_cm2": {"Ce": 5.44, "Sc": 1.81}, "method": "Learned potentials made this structure. NEP89 quenched the two films, and PET-MAD relaxed them, and then, with every mass set to 25 u, melted the middle of the stack at 5000 K, held it at 3200 K for 4.5 ps, cooled it to 1400 K in 9 ps and then to 100 K, and relaxed it. r²SCAN at 500 eV (PAW, Γ point, dipole correction) then relaxed it for up to 12 steps, towards 0.12 eV/Å. Atoms tagged 0 stayed where the potentials put them, and those tagged 2 moved as one body. The undoped stacks' and crystalline oxides' values were calculated beforehand in the DFT code, with the same PAW files. A threshold shift is the vacuum step of a blank, which is the same stack with a layer of HfO₂, less this stack's.", "check_against_measurements": "This method missed its check: for six elements, differences between mean shifts were 0.32 V off, where 0.25 was allowed and predicting no change gives 0.44. That supports a large change's direction, and not its size. The other quantities are unchecked. No measured shift was compared for Ce. Measured with Sc alone, in other stacks: −0.05 V for a whole film of its oxide, with fixed charge taken out (Adachi et al., ECS Transactions 11(4), 157, 2007).", "limits": "There is no silicon channel, gate metal or fixed charge, and the layer was put at the interface by hand. The potentials have no explicit long-range electrostatics. PET-MAD's energies favour large dipoles more than r²SCAN's do, so it probably exaggerates differences between layers. The slab's free faces can set its gap. The melt's height is fixed by an assumed volume for each oxide, which the added thickness mostly repeats.", "note": "This is one small glass. Its step scatters from glass to glass by 0.6 to 1.2 V, depending on the layer, so only the mean of many is a prediction. A state's shares are as the DFT code divides it among the atoms, and another division would give other shares.", "zero_of_the_shifts": "The blank only adds HfO₂ to HfO₂, which should shift nothing, yet its vacuum step lies 0.26 ± 0.05 V from that of the stack with no layer, for an unknown cause. So the zero of these shifts is unsure by about that much, and those from the blank were mostly more negative than the measured ones.", "threshold_shift_of_all_cells_V": {"mean": -0.376, "standard_error": 0.057, "cells": 125, "mean_from_the_stack_with_no_layer": -0.111}, "r2SCAN": {"vacuum_step_hafnia_less_silica_eV": -0.021, "slab_gap_eV": 1.682, "highest_filled_state_shares": {"Si": 0.0, "O": 0.94, "Hf": 0.04, "Ce": 0.02, "Sc": 0.0}, "lowest_empty_state_shares": {"Si": 0.0, "O": 0.04, "Hf": 0.0, "Ce": 0.96, "Sc": 0.0}, "threshold_shift_V": -1.519, "largest_force_left_eV_per_angstrom": 0.07, "dopants": {"Ce": {"effective_coordination_number": 5.47, "oxygen_bond_angstrom": 2.242, "share_of_its_oxygens_on_Si": 0.2, "share_of_its_oxygens_on_Hf": 0.56}, "Sc": {"effective_coordination_number": 3.96, "oxygen_bond_angstrom": 2.009, "share_of_its_oxygens_on_Si": 0.12, "share_of_its_oxygens_on_Hf": 0.38}}, "Si_O_Si_bridges": 44, "oxygens_on_one_Si": 8, "O_O_bonds": 0}, "structure_from_the_learned_potentials": {"cell_angstrom": [10.5, 10.5, 30.0], "elements": "Si O Si O O O O Si Si Si O Si Si O O O O O Si O O O Si Si O O Si O O Si Si O Si O O O O O Si O O Si O O O O O Si Si O O O O Si Si O O O O O O Si Si O O O O Si O Si O O O Hf Hf O Hf Hf O Hf Hf O O O O O O O O O Hf Hf Hf O O O O O O O Hf Hf Hf Hf O O O O Hf O O O Hf O O Hf O O O O O Hf O O O O O Hf O O O O Hf O Hf Hf Hf Hf O O O O O Hf O O O Ce O O O Ce Sc O O Ce O Ce O O O O Ce O Sc Ce O", "tags": "11111001000011011001110101010110000100111000010100101100000111001011101122211121121121111122211112121112121211111212221211212212111211111211122111111111111111111111111", "positions_angstrom": [[6.401, 6.748, 9.941], [6.934, 9.678, 12.534], [1.678, 4.372, 10.822], [3.355, 1.517, 12.32], [7.315, 0.471, 10.194], [4.228, 0.771, 6.253], [3.615, 0.023, 8.607], [9.905, 6.026, 10.251], [8.544, 1.323, 6.368], [1.654, 8.799, 6.873], [7.317, 7.693, 6.35], [6.32, 3.353, 6.405], [7.747, 4.346, 11.072], [7.055, 3.09, 10.332], [10.498, 6.438, 8.794], [6.733, 5.617, 11.06], [9.026, 4.657, 10.114], [3.289, 8.769, 6.704], [4.272, 9.977, 7.222], [6.609, 8.218, 10.529], [9.891, 9.154, 12.753], [1.925, 5.293, 18.264], [1.027, 1.058, 6.084], [5.756, 2.941, 9.406], [3.034, 5.487, 8.27], [4.691, 1.933, 10.075], [7.544, 6.204, 6.992], [9.189, 7.055, 11.214], [8.376, 9.32, 8.233], [4.67, 1.091, 11.456], [7.255, 0.612, 11.85], [3.107, 3.1, 7.379], [0.102, 6.146, 7.214], [7.594, 2.522, 5.82], [7.888, 10.376, 5.953], [4.706, 9.997, 11.243], [9.104, 5.886, 6.685], [1.35, 9.315, 8.414], [1.862, 1.578, 11.718], [9.772, 10.47, 10.262], [0.677, 5.548, 11.173], [2.081, 4.222, 7.914], [1.308, 1.248, 7.69], [0.946, 4.78, 6.907], [2.177, 1.953, 5.306], [1.373, 3.141, 11.839], [8.712, 1.345, 8.013], [5.748, 8.828, 11.783], [7.343, 9.203, 6.953], [6.665, 4.953, 6.412], [7.639, 6.684, 14.592], [1.139, 9.95, 5.826], [4.943, 7.777, 12.66], [3.976, 5.473, 9.566], [8.544, 0.18, 9.137], [5.803, 9.532, 7.345], [6.145, 2.661, 7.883], [0.892, 7.412, 6.564], [7.179, 6.339, 8.571], [8.146, 3.938, 12.584], [1.473, 3.747, 9.344], [9.915, 10.49, 11.921], [2.012, 0.276, 8.801], [4.918, 3.121, 5.568], [3.164, 5.058, 10.953], [10.025, 1.533, 5.724], [1.859, 0.929, 10.252], [3.417, 8.114, 16.612], [5.067, 4.366, 9.315], [3.613, 2.255, 6.079], [4.774, 6.836, 9.7], [10.094, 4.841, 14.216], [2.072, 9.703, 22.845], [9.078, 8.031, 23.976], [0.339, 5.595, 22.367], [0.294, 3.741, 21.304], [9.04, 2.68, 21.752], [2.229, 0.712, 16.913], [9.088, 4.605, 22.873], [6.843, 7.67, 16.261], [5.754, 7.951, 20.244], [7.329, 6.786, 24.103], [6.001, 1.55, 12.278], [7.462, 1.1, 21.551], [5.577, 1.639, 23.55], [5.648, 1.701, 19.878], [9.214, 9.788, 19.034], [5.6, 4.393, 19.01], [1.592, 2.387, 19.666], [7.463, 1.128, 17.736], [3.82, 0.304, 23.382], [7.321, 0.303, 23.394], [5.576, 8.04, 23.969], [3.832, 8.822, 20.567], [3.834, 3.635, 21.361], [8.973, 2.428, 15.127], [2.126, 10.18, 19.072], [3.831, 9.226, 24.686], [9.163, 4.961, 19.2], [9.079, 1.635, 23.566], [0.338, 0.468, 19.681], [4.011, 5.603, 18.386], [4.042, 0.186, 19.697], [3.839, 5.598, 22.366], [5.646, 6.937, 18.541], [2.078, 1.639, 23.548], [3.623, 6.142, 20.344], [2.068, 7.133, 22.169], [7.354, 5.464, 18.53], [3.675, 1.106, 21.501], [7.307, 6.339, 20.447], [3.959, 1.081, 17.836], [2.082, 2.699, 21.742], [5.589, 4.612, 22.863], [3.189, 7.651, 18.17], [0.318, 0.301, 23.393], [5.569, 7.132, 22.163], [3.829, 6.784, 24.106], [9.202, 1.89, 19.689], [0.324, 9.221, 24.694], [6.388, 5.689, 16.569], [7.467, 0.3, 19.625], [7.318, 9.224, 24.694], [5.746, 9.741, 19.148], [2.088, 4.609, 22.864], [0.329, 6.781, 24.112], [7.325, 3.655, 21.344], [7.344, 5.596, 22.365], [0.341, 1.188, 21.596], [0.219, 0.783, 17.423], [2.378, 9.339, 16.28], [5.578, 9.704, 22.834], [9.097, 2.237, 17.09], [8.199, 7.335, 17.901], [0.505, 4.259, 19.211], [9.305, 7.817, 20.092], [5.583, 2.718, 21.74], [2.075, 8.035, 23.974], [4.961, 8.419, 16.184], [7.558, 8.883, 20.578], [0.41, 8.991, 20.724], [9.082, 7.128, 22.168], [9.072, 9.699, 22.848], [2.026, 7.819, 20.039], [5.008, 4.854, 14.033], [3.019, 6.746, 15.801], [3.917, 4.028, 16.99], [7.04, 4.543, 14.875], [1.58, 7.042, 13.312], [0.098, 3.619, 17.301], [8.223, 9.093, 15.886], [1.127, 5.285, 15.984], [3.843, 3.334, 15.097], [10.496, 7.12, 15.609], [0.364, 7.789, 18.519], [9.945, 8.787, 16.943], [2.526, 1.854, 15.413], [9.854, 7.064, 13.4], [7.725, 3.727, 17.312], [5.809, 2.777, 15.496], [0.527, 6.232, 20.445], [0.678, 0.866, 12.531], [3.492, 6.354, 13.523], [8.72, 1.086, 12.368], [9.758, 3.057, 13.487], [5.676, 2.611, 17.68], [2.369, 4.556, 14.425]]}, "structure_after_r2SCAN": {"cell_angstrom": [10.5, 10.5, 30.0], "elements": "Si O Si O O O O Si Si Si O Si Si O O O O O Si O O O Si Si O O Si O O Si Si O Si O O O O O Si O O Si O O O O O Si Si O O O O Si Si O O O O O O Si Si O O O O Si O Si O O O Hf Hf O Hf Hf O Hf Hf O O O O O O O O O Hf Hf Hf O O O O O O O Hf Hf Hf Hf O O O O Hf O O O Hf O O Hf O O O O O Hf O O O O O Hf O O O O Hf O Hf Hf Hf Hf O O O O O Hf O O O Ce O O O Ce Sc O O Ce O Ce O O O O Ce O Sc Ce O", "tags": "11111001000011011001110101010110000100111000010100101100000111001011101122211121121121111122211112121112121211111212221211212212111211111211122111111111111111111111111", "positions_angstrom": [[6.427, 6.781, 9.941], [7.037, 9.743, 12.483], [1.668, 4.398, 10.805], [3.396, 1.51, 12.296], [7.319, 0.513, 10.166], [4.228, 0.771, 6.253], [3.615, 0.023, 8.607], [9.864, 6.029, 10.213], [8.544, 1.323, 6.368], [1.654, 8.799, 6.873], [7.317, 7.693, 6.35], [6.32, 3.353, 6.405], [7.768, 4.374, 11.021], [7.045, 3.108, 10.338], [10.498, 6.438, 8.794], [6.745, 5.641, 11.053], [8.983, 4.68, 9.988], [3.289, 8.769, 6.704], [4.272, 9.977, 7.222], [6.665, 8.274, 10.443], [9.961, 9.226, 12.682], [2.302, 5.47, 17.981], [1.027, 1.058, 6.084], [5.755, 2.957, 9.403], [3.034, 5.487, 8.27], [4.692, 1.946, 10.06], [7.544, 6.204, 6.992], [9.157, 7.094, 11.121], [8.376, 9.32, 8.233], [4.712, 1.103, 11.442], [7.304, 0.691, 11.82], [3.107, 3.1, 7.379], [0.102, 6.146, 7.214], [7.594, 2.522, 5.82], [7.888, 10.376, 5.953], [4.772, 10.016, 11.218], [9.104, 5.886, 6.685], [1.35, 9.315, 8.414], [1.914, 1.594, 11.704], [9.798, 10.517, 10.22], [0.589, 5.494, 11.175], [2.081, 4.222, 7.914], [1.308, 1.248, 7.69], [0.946, 4.78, 6.907], [2.177, 1.953, 5.306], [1.444, 3.166, 11.833], [8.712, 1.345, 8.013], [5.869, 8.892, 11.73], [7.343, 9.203, 6.953], [6.665, 4.953, 6.412], [7.9, 6.852, 14.428], [1.139, 9.95, 5.826], [5.141, 7.815, 12.616], [3.991, 5.503, 9.547], [8.544, 0.18, 9.137], [5.803, 9.532, 7.345], [6.145, 2.661, 7.883], [0.892, 7.412, 6.564], [7.179, 6.339, 8.571], [8.295, 4.013, 12.496], [1.468, 3.751, 9.339], [9.94, 10.563, 11.878], [2.012, 0.276, 8.801], [4.918, 3.121, 5.568], [3.135, 5.117, 10.911], [10.025, 1.533, 5.724], [1.875, 0.947, 10.241], [3.687, 8.299, 16.307], [5.066, 4.381, 9.312], [3.613, 2.255, 6.079], [4.791, 6.861, 9.708], [10.257, 4.921, 14.136], [2.457, 9.9, 22.54], [9.463, 8.229, 23.67], [0.724, 5.792, 22.062], [0.687, 3.933, 21.024], [9.425, 2.884, 21.461], [2.554, 0.875, 16.674], [9.473, 4.803, 22.567], [7.081, 7.857, 16.103], [6.102, 8.152, 19.955], [7.714, 6.984, 23.798], [6.031, 1.59, 12.261], [7.842, 1.323, 21.254], [5.961, 1.836, 23.244], [6.007, 1.891, 19.589], [9.547, 9.973, 18.765], [5.964, 4.612, 18.738], [1.983, 2.564, 19.372], [7.796, 1.329, 17.493], [4.204, 0.501, 23.077], [7.705, 0.5, 23.089], [5.961, 8.237, 23.664], [4.19, 9.024, 20.273], [4.219, 3.838, 21.064], [9.364, 2.398, 14.97], [2.481, 10.349, 18.781], [4.216, 9.423, 24.38], [9.53, 5.093, 18.906], [9.464, 1.833, 23.26], [0.7, 0.63, 19.406], [4.399, 5.812, 18.058], [4.394, 0.379, 19.409], [4.224, 5.795, 22.06], [6.036, 7.202, 18.211], [2.463, 1.837, 23.242], [4.039, 6.352, 20.018], [2.452, 7.33, 21.863], [7.723, 5.633, 18.258], [4.048, 1.309, 21.201], [7.691, 6.544, 20.139], [4.312, 1.253, 17.544], [2.477, 2.891, 21.457], [5.974, 4.809, 22.557], [3.523, 7.846, 17.871], [0.703, 0.499, 23.087], [5.954, 7.329, 21.858], [4.213, 6.982, 23.801], [9.587, 2.098, 19.368], [0.709, 9.419, 24.389], [6.556, 5.854, 16.338], [7.805, 0.487, 19.363], [7.703, 9.422, 24.389], [6.103, 9.944, 18.862], [2.473, 4.807, 22.559], [0.714, 6.978, 23.807], [7.71, 3.863, 21.036], [7.729, 5.793, 22.06], [0.705, 1.39, 21.295], [0.55, 0.945, 17.186], [2.648, 9.519, 15.978], [5.963, 9.902, 22.528], [9.443, 2.422, 16.936], [8.55, 7.486, 17.635], [0.895, 4.447, 18.964], [9.645, 8.018, 19.805], [5.97, 2.925, 21.448], [2.46, 8.232, 23.669], [5.223, 8.62, 15.888], [7.901, 9.087, 20.316], [0.766, 9.184, 20.441], [9.466, 7.326, 21.862], [9.457, 9.896, 22.543], [2.382, 8.021, 19.731], [5.22, 4.942, 13.766], [3.274, 6.913, 15.53], [4.242, 4.171, 16.748], [7.242, 4.714, 14.659], [1.686, 7.089, 13.089], [0.468, 3.797, 17.057], [8.439, 9.29, 15.699], [1.362, 5.462, 15.796], [4.119, 3.458, 14.876], [10.721, 7.272, 15.399], [0.711, 8.005, 18.221], [10.216, 9.01, 16.674], [2.8, 1.985, 15.153], [9.985, 7.115, 13.274], [8.058, 3.938, 16.972], [6.088, 2.916, 15.236], [0.905, 6.41, 20.13], [0.7, 0.938, 12.506], [3.633, 6.405, 13.295], [8.769, 1.185, 12.29], [9.989, 3.143, 13.358], [6.005, 2.786, 17.43], [2.583, 4.653, 14.238]]}, "run_times": ["melt and quench of 2 cells with the learned potential PET-MAD, 64 runs (167 atoms): 2,553 to 7,236 s each on 4 vCPUs (AMD EPYC, Intel Xeon).", "r²SCAN relaxation, 128 runs (167 atoms): 514 to 8,829 s each on 16 vCPUs (AMD EPYC, Intel Xeon).", "HSE06 single point, 4 runs (167 atoms): 463 to 1,348 s each on 16 vCPUs (AMD EPYC, Intel Xeon)."]}